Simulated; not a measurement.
{"formula": "LaMo3(BO3)4", "space_group": "R32", "property": "refractive index and optical absorption", "method": {"name": "r²SCAN+U by independent particles, moved to HSE06's gap, without excitons, local fields, phonons or spin–orbit coupling", "program": "dft", "known_error": "We have no test on magnets, and in our tests on 54 other crystals with direct gaps over 1.2 eV, it missed the refractive index measured below the gap by 3% on average."}, "notes": ["In a magnet one shift for all transitions is crude, and those within an ion's own shell, which colour many such crystals, are missing. r²SCAN+U misplaces the f levels of La, so the transitions from or to them are unreliable.", "The onsets share the error of HSE06's gap. In our one test on a magnet of a 4d or 5d metal HSE06's gap was about 2 eV wider than the measured one, and in 44 magnetic insulators of 3d metals it missed by 0.7 eV on average.", "The remaining notes are on the crystal's structure and ground state.", "The gap in r²SCAN+U may be too narrow, but a U on Mo or W can also open a gap in a crystal that is really a metal.", "r²SCAN+U can choose the wrong magnetic order, or give one to a crystal that really has none."], "caution": "Some of these results are doubtful; see the notes after them.", "structure": {"cell": {"a": 9.876, "c": 8.031}, "sites": [["La", "3a", 0, 0, 0], ["Mo", "9d", 0.5529, 0, 0], ["B", "3b", 0, 0, 0.5], ["B", "9e", 0.4443, 0, 0.5], ["O", "9e", 0.5847, 0, 0.5], ["O", "9e", 0.8608, 0, 0.5], ["O", "18f", 0.0231, 0.2149, 0.1783]], "relaxed_in": "r²SCAN+U (U = 2.7 eV on Mo)", "starting_structure": "a calculated one from the Alexandria database"}, "values": {"refractive_index_at_long_wavelengths": 1.94, "electronic_permittivity": 3.78, "refractive_index_at_589_nm": 1.98, "refractive_index_at_589_nm_by_polarisation": {"across c": 2.01, "along c": 1.93}, "birefringence_at_long_wavelengths": 0.074, "birefringence_at_589_nm": 0.08, "abbe_number": 33, "onset_of_direct_absorption_at_1_per_μm_eV": 4.15, "onset_above_band_gap_eV": 0.19, "onset_of_direct_absorption_at_10_per_μm_eV": 4.9, "direct_absorption_at_589_nm_per_μm": 0, "efficiency_of_an_ideal_solar_cell_0.5_μm_thick_by_direct_absorption_percent": 0.0}, "ground_state": {"method": "r²SCAN+U", "program": "dft", "energy_above_hull_meV_per_atom": 27, "magnetic_order": "antiferromagnetic"}, "notes_on_the_results": {"notes": ["Every transition is moved up by 0.08 eV, which makes the least direct gap 4.02 eV, as in HSE06. The band gap in HSE06 is 3.97 eV, and without phonons nothing is absorbed between the two.", "The transition across r²SCAN+U's least direct gap is forbidden or nearly so: its Kane energy 2|p|²/m is under 0.01 eV. The first transition at that point whose mean Kane energy is 1 eV or more lies 2.93 eV higher.", "The polarisations' onsets lie close together: their spread, from where one reaches 1 per μm to where all do, is 0.04 eV.", "Up to 11 eV, the mean ε₂, smoothed, has peaks of 1.2 at 5.1 eV, 4.8 at 8.3 eV and 3.6 at 10.5 eV.", "The order of its spins splits polarisations that the given structure makes alike, so the spread of the onsets is unsure, and the birefringence may owe something to that order.", "HSE06 can hold up moments and open a false gap in a compound of a 4d or 5d metal that is really a metal, as many ruthenates and molybdates are.", "The remaining notes are on the crystal's structure and ground state.", "A U works against bonds between atoms of Mo or W, and favours moments in their place: in our tests with r²SCAN, it removed the pairs of MoO₂'s measured structure, and took the real La₂Mo₂O₇ from 9 to 67 meV per atom above the hull. Here such atoms have moments and lie near enough to bond, so those moments, the structure and any gap may be false, and the crystal may seem more stable than it is."]}, "run_times": {"this_property": ["HSE06 single point with band energies (40 atoms, 12 k-points, bands at 6 k-points, spin-polarised): 2.3 min on 16 vCPUs (AMD EPYC).", "PBEsol+U single point (40 atoms, 9 k-points, spin-polarised): 24 s on 4 vCPUs (AMD EPYC).", "HSE06 single point (40 atoms, 12 k-points, spin-polarised): 5.0 min on 16 vCPUs (AMD EPYC).", "r²SCAN+U single point with independent-particle optics, 2 runs (40 atoms, 108 k-points, spin-polarised): 96 s (1 k-point for the optics, 118 empty bands) and 28 min (159 empty bands) on 16 vCPUs (AMD EPYC).", "Together these used 9.8 vCPU-hours."]}}